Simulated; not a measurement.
{"formula": "PbS", "space_group": "Pm-3m", "property": "phonon spectrum", "method": {"name": "harmonic phonons by finite displacements in r²SCAN", "program": "Our DFT code for the forces and phonopy 4.13 for the interpolation, with our own scripts for the force constants and sums", "known_error": "In our tests of r²SCAN, 11 of 136 crystals with a measured structure had an imaginary mode, and in 7 crystals whose lowest mode was at 20i to 73i cm⁻¹, VASP's lay within 9 cm⁻¹ of it."}, "notes": ["The force constants are from frozen waves at 10 distinct wavevectors, on a superlattice that is at least 14 Å across.", "The electrons are smeared by 0.15 eV, which weakens any anomaly that comes from the Fermi surface.", "The zone's boundary is listed only where a wave doubles the cell.", "In a metal an imaginary mode can depend on the functional: in our test on a compound without moments, one of about 70i cm⁻¹ in r²SCAN was a real 75 in PBEsol.", "The k-points can move a metal's low modes far: in our tests a denser mesh raised one by half in one metal, and made a large imaginary one real in another.", "The dispersion's lines are in the reciprocal axes of the conventional cell, and run from Γ up to the wave that doubles the primitive cell. A point with * is interpolated, which is least sure for the lowest branches, and can make a real mode imaginary.", "A negative frequency is an imaginary one.", "The vibrations are calculated without spin–orbit coupling, which can shift them with such heavy atoms."], "caution": "Some of these results are doubtful; see the notes after them.", "structure": {"cell": {"a": 3.637}, "sites": [["Pb", "1a", 0, 0, 0], ["S", "1b", 0.5, 0.5, 0.5]], "relaxed_in": "r²SCAN", "starting_structure": "a calculated one from the Materials Project"}, "values": {"has_imaginary_modes": true, "most_imaginary_frequency_cm-1": -151, "most_imaginary_at": "M", "highest_frequency_cm-1": 241, "optical_frequencies_at_gamma_cm-1": [-122, -122, -122], "frequencies_at_zone_boundary_cm-1": {"M": [-151, -109, -109, -54, 79, 79], "X": [-61, -61, -33, -33, 107, 236], "R": [64, 64, 64, 179, 179, 179]}, "dispersion_cm-1": {"(ζ, 0, 0)": {"ζ = 0": [-122, -122, -122, 0, 0, 0], "ζ = 1/8*": [-110, -110, 14, 14, 40, 89], "ζ = 1/4": [-85, -85, 21, 21, 77, 212], "ζ = 3/8*": [-67, -67, -18, -18, 96, 241], "ζ = 1/2": [-61, -61, -33, -33, 107, 236]}, "(ζ, ζ, 0)": {"ζ = 0": [-122, -122, -122, 0, 0, 0], "ζ = 1/8*": [-102, -88, 18, 41, 54, 130], "ζ = 1/4": [-90, -84, -22, 71, 72, 199], "ζ = 3/8*": [-124, -88, -48, 63, 84, 138], "ζ = 1/2": [-151, -109, -109, -54, 79, 79]}, "(ζ, ζ, ζ)": {"ζ = 0": [-122, -122, -122, 0, 0, 0], "ζ = 1/8*": [-81, -81, 42, 52, 52, 151], "ζ = 1/4": [-14, -14, 44, 100, 100, 156], "ζ = 3/8*": [-17, 56, 56, 103, 155, 155], "ζ = 1/2": [64, 64, 64, 179, 179, 179]}}, "density_of_states": {"bin_width_cm-1": 20, "percent_of_modes": [3, 7, 8, 10, 12, 4, 3, 4, 3, 3, 3, 2, 0], "percent_imaginary": 37.9}, "mean_frequency_cm-1": null, "zero_point_energy_meV_per_atom": null, "vibrational_entropy_J_per_K_mol_atoms": null, "isochoric_heat_capacity_J_per_K_mol_atoms": null}, "ground_state": {"method": "r²SCAN", "program": "our DFT code", "energy_above_hull_meV_per_atom": 265, "magnetic_order": "none"}, "notes_on_the_results": {"notes": ["The imaginary modes weren't calculated again with more k-points, although too few can make one where the bands are steep.", "There are imaginary modes at 8 of the 10 wavevectors that were calculated. The lowest calculated mode is 151i cm⁻¹ at M. It has 100% of its kinetic energy on S. S moves furthest. So the crystal, as calculated, would distort at 0 K, unless zero-point motion prevents it. Heat can make such a structure stable, which harmonic phonons can't show.", "The sums over the modes don't count as values, since they need every mode to be real. With every imaginary mode, which is 37.9% of all, taken as a real one of the same size, the sums over the zone give a mean frequency of 85 cm⁻¹, a zero-point energy of 15.8 meV per atom, and at 298 K an entropy of 52.6 and a heat capacity of 24.5 J/(K·mol of atoms).", "It's calculated as a metal, without LO–TO splitting, so if the real crystal has a gap, the top of each band of modes may be too low.", "The remaining notes are on the crystal's structure and ground state.", "The crystal lies 265 meV per atom above another structure of this formula, a measured one (COD 9013402) in space group Fm-3m.", "Spin–orbit coupling takes the ground state's density of states at the Fermi level from 0.18 to 0.35 per eV per atom."]}, "run_times": {"this_property": ["Our DFT code, r²SCAN single point (2 atoms, 6,912 k-points): 10 s on 4 vCPUs (AMD EPYC).", "Our DFT code, r²SCAN single point, 11 runs: from 22 s (2 atoms, 6,912 k-points) to 64 s (8 atoms, 1,728 k-points) on 16 vCPUs (AMD EPYC), summing to 7.9 min.", "phonopy, phonon spectrum and thermal properties from given force constants (2 atoms): 1 s on 4 vCPUs (AMD EPYC).", "phonopy, phonon density of states from given force constants (2 atoms): 1 s on 4 vCPUs (AMD EPYC).", "phonopy, phonon dispersion from given force constants (2 atoms): 2 s on 4 vCPUs (AMD EPYC).", "Together these used 2.1 vCPU-hours."]}}